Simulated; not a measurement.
{"formula": "Mn(PO4)F", "space_group": "P-1", "property": "surface energy and band edges", "of": {"face": "(1 0 -1)", "termination": "O, with PO at 1.47 Å beneath it as cut"}, "method": {"name": "r²SCAN+U (U = 1.7 eV on Mn) on a slab, with HSE06 for the band edges that are marked so", "program": "dft", "known_error": "Magnets with a gap are untested, and on ten faces of other crystals ionisation energies were on average 0.8 eV too low in r²SCAN and 0.4 eV off in HSE06, and up to 1.7 and 1.1 too low. No slab in those tests had a U."}, "notes": ["The slab was started in the crystal's magnetic order, and no other was tried at the face.", "The band edges are the crystal's own, and leave out the face's states in the gap.", "The moments are sizes, for each element's outermost atoms, however deep those lie. Each is within a sphere whose radius is about 0.4 of its atom's shortest bond, so a change in that bond at the face changes the value by that alone.", "The cut isn't flat, but goes round some atoms.", "The cut breaks 5.9 Mn–O (1.85 Å) bonds per nm², for the two new faces together.", "With a U, the d or f electrons at a face may have several states, and no other was sought.", "The slab is bare and stoichiometric. A learned potential (PET-OMat) chose its cut and starting positions, from which r²SCAN+U relaxed it, with its middle held. A reconstruction may have been missed.", "The remaining notes are on the crystal's structure and ground state.", "In our tests on oxides, the gap in r²SCAN with a U missed measured ones by 0.5 eV on average, and was about as often too wide as too narrow.", "r²SCAN+U can choose the wrong magnetic order, or give one to a crystal that really has none."], "caution": "Some of these results are doubtful; see the notes after them.", "values": {"surface_energy_J_per_m2": 0.78, "ionisation_energy_eV": 8.36, "electron_affinity_eV": 7.6, "ionisation_energy_hse06_eV": 8.81, "electron_affinity_hse06_eV": 6.89, "gap_at_face_eV": 0.6, "filled_surface_states_above_valence_top_eV": 0.16, "tensile_surface_stress_averaged_over_directions_N_per_m": -0.3, "outer_atoms_move_out_from_slab_middle_A": {"O": 0.18}, "moment_within_spheres_of_topmost_atoms_μB": {"Mn": {"least": 2.64, "greatest": 3.21}}, "their_moment_within_spheres_in_the_crystal_μB": {"Mn": 2.56}}, "structure": {"cell": {"a": 5.014, "b": 5.062, "c": 7.04, "alpha": 109.58, "beta": 106.96, "gamma": 97.06}, "sites": [["Mn", "1a", 0, 0, 0], ["Mn", "1h", 0.5, 0.5, 0.5], ["P", "2i", 0.0599, 0.3805, 0.7364], ["O", "2i", 0.1458, 0.1658, 0.8395], ["O", "2i", 0.1617, 0.6906, 0.9088], ["O", "2i", 0.2051, 0.3467, 0.569], ["O", "2i", 0.2687, 0.7052, 0.3782], ["F", "2i", 0.3537, 0.183, 0.2323]], "relaxed_in": "r²SCAN+U (U = 1.7 eV on Mn)", "starting_structure": "a calculated one from the Materials Project", "slab": {"atoms": 70, "thickness_A": 22.9, "surface_cell": {"a": 5.06, "b": 7.04, "gamma": 72.8}}}, "ground_state": {"method": "r²SCAN+U", "program": "dft", "energy_above_hull_meV_per_atom": 31, "magnetic_order": "ferromagnetic"}, "notes_on_the_results": {"notes": ["HSE06 changes the step in potential across the face by 0.4 eV, far more than usual, so its band edges are less sure.", "The surface stress isn't converged with thickness: a thinner slab gives -0.7 N/m."]}, "run_times": {"this_property": ["The learned potential PET-OMat, first guess at the structure, which DFT may not use (14 atoms): 10 s on 4 vCPUs (AMD EPYC).", "The learned potential PET-OMat, screening and relaxations of candidate slabs, 4 runs (at most 96 atoms): from 82 s (1 face) to 7.6 min (17 faces) on 16 vCPUs (Intel Xeon), summing to 14 min.", "r²SCAN+U relaxation in a fixed cell, 6 runs (spin-polarised, cell with vacuum): from 90 s (42 atoms, 20 k-points, 8 steps) to 5.7 min (140 atoms, 10 k-points, 9 steps) on 16 vCPUs (AMD EPYC), summing to 16 min.", "r²SCAN+U single point, 12 runs (spin-polarised): from 10 s (14 atoms, 192 k-points) to 3.7 min (140 atoms, 18 k-points, cell with vacuum) on 16 vCPUs (AMD EPYC), summing to 13 min.", "r²SCAN+U single point with band energies, 4 runs (spin-polarised): from 13 s (14 atoms, 140 k-points, bands at 1 k-point) to 6.5 min (140 atoms, 18 k-points, bands at 22 k-points, cell with vacuum) on 16 vCPUs (AMD EPYC), summing to 11 min.", "r²SCAN+U single point with band energies (14 atoms, 48 k-points, bands at 1 k-point, spin-polarised): 9 s on 4 vCPUs (AMD EPYC).", "HSE06 single point with band energies (14 atoms, 48 k-points, bands at 4 k-points, spin-polarised): 26 s on 16 vCPUs (AMD EPYC).", "HSE06 single point, 3 runs (spin-polarised, cell with vacuum): from 3.6 min (42 atoms, 12 k-points) to 9.8 min (84 atoms, 8 k-points) on 16 vCPUs, summing to 18 min.", "Together these used 20 vCPU-hours.", "These runs were for 3 cuts of its faces together."]}}